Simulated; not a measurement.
{"formula": "RbCuCdSe2", "space_group": "Cmme", "property": "orbital make-up of the electronic states", "method": {"name": "r²SCAN+rVV10, with Löwdin's projections of the states", "program": "our DFT code", "known_error": "In our tests on 61 crystals, our DFT code and VASP agreed within 0.05 eV on a centre and 1 point on a share nine times in ten, but another choice of orbitals often changes a share by 10 to 60% of itself, and typically moves a centre by 0.1 eV, or by 0.3 for an early metal's d and 0.7 for a metal's p."}, "notes": ["Our DFT code projects the states on free atoms' orbitals, made orthogonal by Löwdin's method, and our own script averages over energy, so counts and shares are approximate.", "A shell's centre is the mean energy of the middle 80% of its filled states, over all its element's atoms, and its marks are the means around their 10% and 90% points. Its count includes its share of the bonds, so a formally empty shell has one too.", "In our tests against measurement (in arXiv:1505.05245 and arXiv:2007.11150), r²SCAN put the d states of Zn and Cd 1.6 to 3.2 eV too high.", "Energies are from the valence-band top, and states are counted down to −12 eV, or −17 for Rb 4p, Cd 4d and Se 4p. A shell may have gaps between its marks, so its centre is a mean and needn't be a level. Weight in a distant band can pull a mark far out, and the centre too.", "The shares of the highest filled and the lowest empty state are means over any states that are degenerate with them. Those within 0.3 eV can differ, since a flatter band nearby can outweigh that state.", "These states are calculated without spin–orbit coupling, which would split Rb 4p and Se 4p.", "The remaining notes are on the crystal's structure and ground state.", "r²SCAN+rVV10 puts Cu's and Ag's filled d levels too high, so such a compound's gap is typically 0.6 to 1.1 eV too narrow, and can close."], "caution": "Some of these results are doubtful; see the notes after them.", "values": {"filled_shells": {"Rb 4p": {"electrons_per_atom": 6.0, "centre_eV": -11.06, "lower_mark_eV": -11.2, "upper_mark_eV": -11.0}, "Cu 3d": {"electrons_per_atom": 9.8, "centre_eV": -1.37, "lower_mark_eV": -2.8, "upper_mark_eV": -0.5}, "Cd 4d": {"electrons_per_atom": 10.0, "centre_eV": -8.3, "lower_mark_eV": -8.5, "upper_mark_eV": -8.1}, "Se 4p": {"electrons_per_atom": 5.1, "centre_eV": -2.3, "lower_mark_eV": -4.2, "upper_mark_eV": -0.5}}, "shares_within_0.3_eV_of_the_valence_band_top_percent": {"Cu 3d": 48, "Se 4p": 43, "Cd 4d": 1, "the rest": 8}, "shares_within_0.3_eV_of_the_conduction_band_bottom_percent": {"Se 4p": 18, "Cu 3d": 10, "the rest": 72}, "shares_of_the_highest_filled_state_percent": {"Cu 3d": 48, "Se 4p": 40, "Cd 4d": 1, "the rest": 11}, "shares_of_the_lowest_empty_state_percent": {"Se 4p": 12, "Cu 3d": 12, "the rest": 76}}, "structure": {"cell": {"a": 6.465, "b": 14.333, "c": 5.856}, "sites": [["Rb", "4g", 0, 0.25, 0.2426], ["Cu", "4c", 0, 0, 0], ["Cd", "4b", 0.25, 0, 0.5], ["Se", "8m", 0, 0.1153, 0.7377]], "relaxed_in": "r²SCAN+rVV10", "starting_structure": "a calculated one from the Alexandria database"}, "ground_state": {"method": "r²SCAN+rVV10", "program": "our DFT code", "energy_above_hull_meV_per_atom": 41, "magnetic_order": "none"}, "notes_on_the_results": {"notes": ["The highest energy at which Rb 4p holds most of the states is −10.96 eV, and the next band begins 2.20 eV above that.", "The rest of the states lies in shells that aren't named, such as most elements' outer s, or in no orbital, as between the atoms. At the conduction-band bottom it is so large that the named shells are a poor description. Most metals' empty p shells aren't projected on, so their neighbours' counts and shares take in part of that weight.", "The remaining notes are on the crystal's structure and ground state.", "The crystal's relaxation began in space group P2/c with 10 atoms in the primitive cell, and ended within 0.03 Å of the higher symmetry of space group Cmme."]}, "run_times": {"this_property": ["Our DFT code, r²SCAN+rVV10 single point with density of states (10 atoms, 100 k-points, 800-point k-mesh for the density of states): 61 s on 16 vCPUs (Intel Xeon)."]}}